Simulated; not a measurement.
{"formula": "K4Al3Si3O12", "space_group": "P-43n", "property": "orbital make-up of the electronic states", "method": {"name": "r²SCAN, with Löwdin's projections of the states", "program": "our DFT code", "known_error": "In our tests on 61 crystals, our DFT code and VASP agreed within 0.05 eV on a centre and 1 point on a share nine times in ten, but another choice of orbitals often changes a share by 10 to 60% of itself, and typically moves a centre by 0.1 eV, or by 0.3 for an early metal's d and 0.7 for a metal's p."}, "notes": ["Our DFT code projects the states on free atoms' orbitals, made orthogonal by Löwdin's method, and our own script averages over energy, so counts and shares are approximate.", "A shell's centre is the mean energy of the middle 80% of its filled states, over all its element's atoms, and its marks are the means around their 10% and 90% points. Its count includes its share of the bonds, so a formally empty shell has one too.", "What a shell has below the lowest energy that is counted, as in the 2s bands of N, O and F, is left out, so its count can be short.", "Energies are from the valence-band top, and states are counted down to −12 eV, or −17 for K 3p. A shell may have gaps between its marks, so its centre is a mean and needn't be a level. Weight in a distant band can pull a mark far out, and the centre too.", "The shares of the highest filled and the lowest empty state are means over any states that are degenerate with them. Those within 0.3 eV can differ, since a flatter band nearby can outweigh that state.", "The remaining notes are on the crystal's structure and ground state.", "r²SCAN can choose the wrong magnetic order, or give one to a crystal that really has none."], "caution": "Some of these results are doubtful; see the notes after them.", "values": {"filled_shells": {"K 3p": {"electrons_per_atom": 6.0, "centre_eV": -15.43, "lower_mark_eV": -15.5, "upper_mark_eV": -15.4}, "Al 3p": {"electrons_per_atom": 0.7, "centre_eV": -7.59, "lower_mark_eV": -9.7, "upper_mark_eV": -5.4}, "Si 3p": {"electrons_per_atom": 0.9, "centre_eV": -8.09, "lower_mark_eV": -9.5, "upper_mark_eV": -5.9}, "O 2p": {"electrons_per_atom": 5.2, "centre_eV": -6.49, "lower_mark_eV": -9.7, "upper_mark_eV": -4.7}}, "shares_within_0.3_eV_of_the_valence_band_top_percent": {"O 2p": 4, "Al 3p": 1, "the rest": 96}, "shares_within_0.3_eV_of_the_conduction_band_bottom_percent": {"O 2p": 4, "Al 3p": 2, "the rest": 94}, "shares_of_the_highest_filled_state_percent": {"O 2p": 5, "Al 3p": 1, "the rest": 94}, "shares_of_the_lowest_empty_state_percent": {"O 2p": 4, "Al 3p": 1, "the rest": 95}}, "structure": {"cell": {"a": 9.272}, "sites": [["K", "8e", 0.1849, 0.1849, 0.1849], ["Al", "6c", 0.25, 0.5, 0], ["Si", "6d", 0.25, 0, 0.5], ["O", "24i", 0.0227, 0.3558, 0.6536]], "relaxed_in": "r²SCAN", "starting_structure": "a calculated one from the Materials Project"}, "ground_state": {"method": "r²SCAN", "program": "our DFT code", "energy_above_hull_meV_per_atom": 15, "magnetic_order": "antiferromagnetic"}, "notes_on_the_results": {"notes": ["The highest energy at which K 3p holds most of the states is −15.35 eV, and the next band begins 3.35 eV above that.", "The rest of the states lies in shells that aren't named, such as most elements' outer s, or in no orbital, as between the atoms. At the valence-band top and conduction-band bottom it is so large that the named shells are a poor description. Most metals' empty p shells aren't projected on, so their neighbours' counts and shares take in part of that weight.", "The remaining notes are on the crystal's structure and ground state.", "Each spin is spread over several atoms or lies between them. The spin density's absolute value adds up to 0.89 μB per formula unit, and the moments within atomic spheres, without their signs, to 0.05. The state that counts as parallel spins has a net moment of 1.00 μB per formula unit."]}, "run_times": {"this_property": ["Our DFT code, r²SCAN single point with density of states (44 atoms, 4×4×4 k-mesh, 6×6×6 k-mesh for the density of states, spin-polarised): 4.2 min on 16 vCPUs (Intel Xeon)."]}}